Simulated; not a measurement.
{"series": "H beside Sn on the In site of amorphous In₃GaZn₂O₈ in a stack of amorphous Al₂O₃ on amorphous In₃GaZn₂O₈, by its depth at interface 1, amorphous In₃GaZn₂O₈ under amorphous Al₂O₃", "what_changes": "its depth, and with it the local bonds and strain, which differ from site to site", "about": "These values are gathered from the members' own records, and the series may have further members that aren't given here. A pair of members is compared in the methods that have both. The methods disagree on it if two put it in opposite orders, each by more than any stated margin, and it's otherwise too close to tell if one is within that margin. Signs are counted likewise. A percentage is null where the mean size is within the margin. Agreement between methods doesn't show that they're right.", "quantities": [{"quantity": "the binding energy against the free atoms or radicals, in eV, with the Fermi level at mid-gap in amorphous In₃GaZn₂O₈", "methods_and_checks": ["Plane-wave PAW DFT, with waves that fade out about a cutoff of 510 eV and end at 561, the one k-point (¼, ¼, ¼) and 0.01 eV of Gaussian smearing. The meta-GGA r²SCAN and the screened hybrid HSE06 each relaxed all the atoms, at a fixed lattice. The learned potential PET-MAD proposed the forms. Each defect is in its lowest held charge, and a group such as OH is whole unless a note says otherwise. A layer's band edges are calculated apart, in the same functional on a k-mesh, and lined up by the potential at its inner atoms. They are the bulk material's, and lack a thin layer's confinement, though a monolayer's are those of the lone sheet. A crystal's have r²SCAN's shift from spin–orbit coupling, which nothing else has, and a glass's lie in the tails of its bands. Against 10 measured activation energies of H₂'s reaction with dangling bonds and of the H's loss, with zero-point terms, HSE06 was 0.35 eV off on average (16% of their size). That missed our marks, but beat predicting no change between like cases. The others' mean misses were: HISS 0.36 eV (17%), r²SCAN 0.39 eV (18%). At the Si and Ge of a channel, its barriers counted from H₂ in the gas were on average 0.33 eV too low (21%), and its energies to free an H atom 0.48 eV too high (18%). Some of the measured barriers count from H₂ dissolved in the oxide, which could move that first error by 0.1 eV (6%) either way. Those are all in Si, SiGe, SiC or SiO₂, and no other material's, passivant's or step's energy was checked. r²SCAN's anharmonic X–H stretches were on average 2.6% from 12 measured ones, some of them on free surfaces. That failed our check, as it did no better between like cases than predicting no change. Against 10 measured levels of dangling bonds at Si and SiC under SiO₂, HSE06 was 0.58 eV off on average (28% of the gap). That failed our check, as it did no better between like cases than predicting no change. On Si its +1/0 levels were on average 0.31 eV too low (28%), and its 0/−1 levels 0.13 eV too high (12%). On SiC those of a C adatom over a second-layer C, which may not be the measured centre, were 2.01 eV too high (62%). Against 46 measured levels of main-group defects in bulk crystals, placed in the middle of such stacks' channels, HSE06 gave a value for 43, and was 0.13 eV off on average (7% of the gap). That missed our marks, but beat predicting no change between like cases. Against 24 measured levels of transition metals placed likewise, HSE06 was 0.18 eV off on average (13% of the gap). That passed our check. Against 9 measured levels in insulators, which are less surely assigned, HSE06 gave a value for 7, and was 0.54 eV off on average (8% of the insulator's calculated gap), mostly too low. That missed our marks, but beat predicting no change between like cases. Against 36 measured valence offsets at insulators, HSE06 was 0.73 eV off on average (36% of their size), mostly too low. That missed our marks, but beat predicting no change between like cases. HSE06's isotropic hyperfine couplings were a median of 22% from 9 measured ones. That missed our marks, but beat predicting no change between like cases."], "members": [{"member": "at a depth of 0.0 Å (In14, which was bonded to five O)", "note": "At mid-gap HSE06 has the charge +1 when bare, and +2 with the passivant.", "HSE06": 4.03, "HISS": 4.0, "r²SCAN": 3.73}, {"member": "at a depth of 2.4 Å (In3, which was bonded to five O)", "note": "At mid-gap HSE06 has the charge +1 when bare, and +2 with the passivant.", "HSE06": 4.14, "HISS": 4.22, "r²SCAN": 3.83}, {"member": "at a depth of 6.6 Å (In29, which was bonded to six O)", "note": "At mid-gap HSE06 has the charge +1 when bare, and +2 with the passivant.", "HSE06": 4.03, "HISS": 4.1, "r²SCAN": 3.75}], "agreement": {"margin": 0.05, "all methods": {"on_each_member's_sign": {"agree": 3, "disagree": 0}, "on_each_pair's_order": {"agree": 2, "disagree": 0, "too_close_to_tell": 1}}, "HISS against HSE06": {"on_each_member's_sign": {"agree": 3, "disagree": 0}, "on_each_pair's_order": {"agree": 2, "disagree": 0, "too_close_to_tell": 1}, "mean_difference": 0.04, "mean_absolute_difference_as_percent_of_the_mean_size": 1.5, "mean_absolute_difference_in_changes_between_members_as_percent_of_their_mean_size": 100.0}, "r²SCAN against HSE06": {"on_each_member's_sign": {"agree": 3, "disagree": 0}, "on_each_pair's_order": {"agree": 2, "disagree": 0, "too_close_to_tell": 1}, "mean_difference": -0.297, "mean_absolute_difference_as_percent_of_the_mean_size": 7.3, "mean_absolute_difference_in_changes_between_members_as_percent_of_their_mean_size": 27.3}}}, {"quantity": "the energy that passivation takes up, in eV, with atoms exchanged with their elements and the Fermi level at mid-gap in amorphous In₃GaZn₂O₈", "methods_and_checks": ["Plane-wave PAW DFT, with waves that fade out about a cutoff of 510 eV and end at 561, the one k-point (¼, ¼, ¼) and 0.01 eV of Gaussian smearing. The meta-GGA r²SCAN and the screened hybrid HSE06 each relaxed all the atoms, at a fixed lattice. The learned potential PET-MAD proposed the forms. Each defect is in its lowest held charge, and a group such as OH is whole unless a note says otherwise. A layer's band edges are calculated apart, in the same functional on a k-mesh, and lined up by the potential at its inner atoms. They are the bulk material's, and lack a thin layer's confinement, though a monolayer's are those of the lone sheet. A crystal's have r²SCAN's shift from spin–orbit coupling, which nothing else has, and a glass's lie in the tails of its bands. Against 10 measured activation energies of H₂'s reaction with dangling bonds and of the H's loss, with zero-point terms, HSE06 was 0.35 eV off on average (16% of their size). That missed our marks, but beat predicting no change between like cases. The others' mean misses were: HISS 0.36 eV (17%), r²SCAN 0.39 eV (18%). At the Si and Ge of a channel, its barriers counted from H₂ in the gas were on average 0.33 eV too low (21%), and its energies to free an H atom 0.48 eV too high (18%). Some of the measured barriers count from H₂ dissolved in the oxide, which could move that first error by 0.1 eV (6%) either way. Those are all in Si, SiGe, SiC or SiO₂, and no other material's, passivant's or step's energy was checked. r²SCAN's anharmonic X–H stretches were on average 2.6% from 12 measured ones, some of them on free surfaces. That failed our check, as it did no better between like cases than predicting no change. Against 10 measured levels of dangling bonds at Si and SiC under SiO₂, HSE06 was 0.58 eV off on average (28% of the gap). That failed our check, as it did no better between like cases than predicting no change. On Si its +1/0 levels were on average 0.31 eV too low (28%), and its 0/−1 levels 0.13 eV too high (12%). On SiC those of a C adatom over a second-layer C, which may not be the measured centre, were 2.01 eV too high (62%). Against 46 measured levels of main-group defects in bulk crystals, placed in the middle of such stacks' channels, HSE06 gave a value for 43, and was 0.13 eV off on average (7% of the gap). That missed our marks, but beat predicting no change between like cases. Against 24 measured levels of transition metals placed likewise, HSE06 was 0.18 eV off on average (13% of the gap). That passed our check. Against 9 measured levels in insulators, which are less surely assigned, HSE06 gave a value for 7, and was 0.54 eV off on average (8% of the insulator's calculated gap), mostly too low. That missed our marks, but beat predicting no change between like cases. Against 36 measured valence offsets at insulators, HSE06 was 0.73 eV off on average (36% of their size), mostly too low. That missed our marks, but beat predicting no change between like cases. HSE06's isotropic hyperfine couplings were a median of 22% from 9 measured ones. That missed our marks, but beat predicting no change between like cases."], "members": [{"member": "at a depth of 0.0 Å (In14, which was bonded to five O)", "note": "At mid-gap HSE06 has the charge +1 when bare, and +2 with the passivant.", "HSE06": -1.76, "HISS": -1.74, "r²SCAN": -1.4}, {"member": "at a depth of 2.4 Å (In3, which was bonded to five O)", "note": "At mid-gap HSE06 has the charge +1 when bare, and +2 with the passivant.", "HSE06": -1.87, "HISS": -1.95, "r²SCAN": -1.5}, {"member": "at a depth of 6.6 Å (In29, which was bonded to six O)", "note": "At mid-gap HSE06 has the charge +1 when bare, and +2 with the passivant.", "HSE06": -1.76, "HISS": -1.84, "r²SCAN": -1.41}], "agreement": {"margin": 0.05, "all methods": {"on_each_member's_sign": {"agree": 3, "disagree": 0}, "on_each_pair's_order": {"agree": 2, "disagree": 0, "too_close_to_tell": 1}}, "HISS against HSE06": {"on_each_member's_sign": {"agree": 3, "disagree": 0}, "on_each_pair's_order": {"agree": 2, "disagree": 0, "too_close_to_tell": 1}, "mean_difference": -0.0467, "mean_absolute_difference_as_percent_of_the_mean_size": 3.3, "mean_absolute_difference_in_changes_between_members_as_percent_of_their_mean_size": 90.9}, "r²SCAN against HSE06": {"on_each_member's_sign": {"agree": 3, "disagree": 0}, "on_each_pair's_order": {"agree": 2, "disagree": 0, "too_close_to_tell": 1}, "mean_difference": 0.36, "mean_absolute_difference_as_percent_of_the_mean_size": 20.0, "mean_absolute_difference_in_changes_between_members_as_percent_of_their_mean_size": 18.2}}}]}